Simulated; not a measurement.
{"step": "cyclo[C(C)CCHCHCH]* → CCHCHCHCC*", "face": "Rh(111)", "about": "Part of a network of reactions for the thermal atomic layer deposition of Rh on itself. The slab was cut from the crystal at rev-vdW-DF2's lattice (a = 3.811 Å), and is 6.6 Å thick, with its lowest 50% of atoms held. In rev-vdW-DF2's tests of this slab with Cl, CO and an adatom, a finer k-mesh than the energies' moved an energy of adsorption by up to 0.01 eV (0.6%), a wider cell (where the site was the same) by 0.04 eV (2.1%), and more held layers by 0.06 eV (3.0%), where the percentages are of those energies' mean size. The clean slab has no moment in rev-vdW-DF2, but r²SCAN+rVV10 has a magnetic state that is 3 meV an atom lower, which isn't used.", "method": "Plane-wave PAW DFT in our DFT code. rev-vdW-DF2 made the structures and vibrations, from starts that learned potentials proposed, and r²SCAN+rVV10, optB88-vdW and RPBE are single points on those structures. optB88-vdW is close kin to rev-vdW-DF2, so their agreement shows little, and RPBE has no dispersion, so it binds large fragments too weakly. A star marks what is adsorbed. Each fragment is alone in its cell on a clean face, where a film that grows is crowded and rough. Energies are electronic, with no zero-point energy unless they say so. The slab is Rh64, with its lowest 32 atoms held, in a cell of 1.01 nm² by 25 Å, with a dipole correction. Its k-mesh is 2×2 shifted for structures and 3×3 shifted for energies, which are extrapolated from a Gaussian smearing of 0.2 eV. Each energy had a search for lower electronic states. rev-vdW-DF2's also tested for a magnet, and the other methods have spin only where it found one. Wavenumbers are with the slab held still, so by the reduced mass the stretch of a bond to one of its atoms is too low, by up to about half where that atom is much the lighter. Reactants and products are each at their lowest found, and apart, from runs that aren't among those timed here. Atoms count as bonded within 1.22 times the sum of their covalent radii plus 0.1 Å, and hollows of different stacking aren't told apart.", "search": "The learned potential PET-MAD began 18 scans and 40 guesses with the bonds half made, and refined the lowest, which it also tried at 24 other places. Another learned potential climbed from 32 copies of the lowest tops. DFT tried 3 of the lowest paths, and a lower one may exist. Moves between sites and conformers are taken to be faster than the step. One calculator jumped between all these structures, which is the likely cause of any warning on its trajectory's energy.", "known_errors": ["Against 15 barriers of small molecules on Ru, Rh, Ir and NiAl, derived from measurements (three are those of functionals that match molecular beams, one of them RPBE), the mean absolute error was 0.41 eV (46% of the mean size) in rev-vdW-DF2, 0.50 (55%) in r²SCAN+rVV10, 0.35 (39%) in optB88-vdW and 0.16 (18%) in RPBE. On average rev-vdW-DF2 put the 7 from the gas 0.56 eV (77%) too low, the 5 splittings on the surface 0.29 eV (31%) too low and the 3 recombinations 0.28 eV (22%) too high. In rev-vdW-DF2, 29 differences between them of over 0.2 eV (0.87 on average) were 58% off, and 86% had the right sign. So rev-vdW-DF2 missed our pass mark (0.2 eV and 25%, with differences under 50% off and 85% right in sign). RPBE met it. Trends between faces are barely tested. No measured case had a halogen, a precursor or a large ligand, or was on Mo or a silicide.", "A random 162 steps were searched again on PET-MAD alone, about three times as hard and from another seed. In rev-vdW-DF2 its top was over 0.1 eV lower (about 14% of a typical barrier) in 24, and that much higher in 11. Only 10 of the lower ones were converged saddles that lead to the products, and those were at most 0.5 eV lower.", "As a test of the program alone, VASP made r²SCAN+rVV10 single points on the same structures for 1099 steps of smaller fragments without spin. Its barriers differed from our DFT code's by a mean 0.004 eV (0.6% of their mean size), and by at most 0.03."], "outcome": "The top is a saddle that was converged on DFT's forces, with a negative curvature along its mode. DFT relaxations from its two sides gave the structures before and after it. Those could stop at 0.05 eV/Å, so either may be a shelf and no true minimum.", "top_above_the_reactants_eV": {"rev-vdW-DF2": 0.73, "r²SCAN+rVV10": 0.79, "optB88-vdW": 0.71, "RPBE": 0.57, "range": "0.22 eV, 31% of their mean size (0.08 eV without RPBE)"}, "reaction_energy_eV": {"rev-vdW-DF2": -0.41, "r²SCAN+rVV10": -0.42, "optB88-vdW": -0.47, "RPBE": -0.63, "range": "0.22 eV, 46% of their mean size (0.06 eV without RPBE)", "signs": "agree"}, "rates": {"about": "By transition-state theory, at kT/h over the highest in free energy of the top and the two sides, with no tunnelling, diffusion or count of equivalent paths. Where two fragments meet, a constant is per site, and is to be multiplied by both coverages. The adsorbate's atoms vibrate harmonically on a rigid slab, with imaginary modes and those under 50 cm⁻¹ raised to that, which understates the entropy of what is loosely bound.", "°C": [200, 300, 400], "forward": {"rev-vdW-DF2_zero_point_change_to_the_top_eV": -0.06, "rev-vdW-DF2_prefactor_over_the_top_at_300_°C_per_s": "2.4e+13", "log10_rate_constant_per_s": {"rev-vdW-DF2": [6.2, 7.6, 8.5], "r²SCAN+rVV10": [5.5, 7.0, 8.0], "optB88-vdW": [6.4, 7.7, 8.6], "RPBE": [7.9, 9.0, 9.7], "range": [2.4, 2.0, 1.7], "range_without_RPBE": [0.9, 0.7, 0.6]}}, "backward": {"rev-vdW-DF2_zero_point_change_to_the_top_eV": -0.05, "rev-vdW-DF2_prefactor_over_the_top_at_300_°C_per_s": "1.2e+13", "log10_rate_constant_per_s": {"rev-vdW-DF2": [1.5, 3.6, 5.0], "r²SCAN+rVV10": [0.7, 2.9, 4.4], "optB88-vdW": [1.0, 3.1, 4.7], "RPBE": [0.8, 3.0, 4.6], "range": [0.8, 0.7, 0.6], "range_without_RPBE": [0.8, 0.7, 0.6]}}}, "in_rev-vdW-DF2": {"apart": {"cyclo[C(C)CCHCHCH]*": "C to 3 Rh (×2); C to 1 Rh (×2)", "CCHCHCHCC*": "C to 3 Rh (×2); C to 1 Rh"}, "along_the_path": {"before": {"eV_against_the_top_on_the_structures_mesh": -0.71, "parting_C2–C3_Å": 1.48, "bonded": "C to 3 Rh (×2); C to 1 Rh (×2)"}, "top": {"eV_against_the_top_on_the_structures_mesh": 0.0, "parting_C2–C3_Å": 1.94, "bonded": "C to 3 Rh (×2); C to 1 Rh"}, "after": {"eV_against_the_top_on_the_structures_mesh": -0.63, "parting_C2–C3_Å": 2.63, "bonded": "C to 3 Rh (×2); C to 1 Rh"}}, "at_the_top": {"bonds_to_the_slab_Å": {"C1–Rh(s)": [1.96, 1.98, 2.07], "C2–Rh(s)": [2.21], "C3–Rh(s)": [1.99, 2.11, 2.18]}, "own_bonds_Å": {"C1–C2": 1.38, "C3–C4": 1.43, "C4–H5": 1.09, "C4–C6": 1.39, "C6–H7": 1.09, "C2–C8": 1.38, "C6–C8": 1.41, "C8–H9": 1.09}, "bader_charge_e": -0.59, "bader_charges_e": {"C1": -0.31, "C2": -0.15, "C3": -0.34, "C4": -0.01, "H5": 0.06, "C6": 0.0, "H7": 0.05, "C8": 0.04, "H9": 0.06}, "work_function_eV": {"clean": 5.43, "with_it": 4.73}, "d_band_centre_of_the_bonded_atoms_when_clean_eV": -1.77, "largest_move_of_a_slab_atom_Å": 0.13, "wavenumbers_cm-1": "373i 66 152 188 246 287 317 439 466 507 533 664 701 776 802 894 1001 1059 1090 1115 1265 1370 1401 1542 3089 3099 3125", "structure_Å": "C1 0.00 0.00 1.25; C2 -1.03 -0.21 2.14; C3 -2.82 0.09 1.47; C4 -3.48 -0.11 2.72; H5 -4.56 0.02 2.79; C6 -2.67 -0.45 3.79; H7 -3.05 -0.65 4.79; C8 -1.30 -0.45 3.47; H9 -0.50 -0.54 4.20; Rh(s) -1.46 -0.89 0.07; Rh(s) 1.33 -0.86 0.10; Rh(s) -0.04 1.58 0.06; Rh(s) -4.11 -0.84 0.08; Rh(s) -2.78 1.55 0.12"}}, "run_times": ["a search for a fragment's poses with the learned potential PET-MAD (73 atoms): 641 s on 16 vCPUs (Intel Xeon).", "a search for a step's saddles with the learned potential PET-MAD (73 atoms): 1,019 s on 16 vCPUs (Intel Xeon).", "rev-vdW-DF2 search for a saddle and its ends in our DFT code, with the learned potential PET-MAD choosing the steps, 2 runs (73 atoms): 362 to 768 s each on 16 vCPUs (AMD EPYC, Intel Xeon).", "rev-vdW-DF2 relaxation of a slab in our DFT code (64 atoms): 27 s on 16 vCPUs (AMD EPYC).", "rev-vdW-DF2 single point on a slab in our DFT code, with a search for lower electronic states, 3 runs (64 to 73 atoms): 18 to 437 s each on 16 vCPUs (AMD EPYC, Intel Xeon).", "r²SCAN+rVV10 single point on a slab in our DFT code, with a search for lower electronic states, 2 runs (64 to 73 atoms): 101 to 194 s each on 16 vCPUs (AMD EPYC).", "optB88-vdW single point on a slab in our DFT code, with a search for lower electronic states, 2 runs (64 to 73 atoms): 40 to 75 s each on 16 vCPUs (AMD EPYC).", "RPBE single point on a slab in our DFT code, with a search for lower electronic states, 2 runs (64 to 73 atoms): 29 to 52 s each on 16 vCPUs (AMD EPYC).", "searches for saddles and their ends with a learned potential, and not DFT (73 atoms): 13 s on one shared H100.", "rev-vdW-DF2 force constants of an adsorbate by finite differences in our DFT code, 2 runs (73 atoms): 535 to 927 s each on 16 vCPUs (Intel Xeon)."]}